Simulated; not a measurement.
{"formula": "ZnCrO3", "space_group": "C2/c", "property": "electric field gradients and quadrupole couplings", "method": {"name": "r²SCAN+U (U = 1 eV on Cr)", "program": "dft", "known_error": "In our tests on 74 crystals, none a known magnet or with a U, 83 quadrupole couplings lay typically 10% from the measured ones, but small ones can be far off, and in four salts with nearly degenerate d orbitals Fe's Mössbauer splittings were mostly 1.6 to 3 times too large."}, "notes": ["The gradients are for atoms at rest. Vzz is the tensor's principal value of largest size. A coupling is the size of eQVzz/h, for the isotope's tabulated quadrupole moment Q (Stone, IAEA, INDC(NDS)-0833, 2021). A site's number counts its element's sites in the structure's order.", "The gradients are those of the magnetic state, whose order, uneven filling of the orbitals or slight distortion can give a site a gradient or an asymmetry that the structure's symmetry forbids. Where it makes a site's atoms differ, the largest is given. An NQR line leaves out the hyperfine field of that order, which would split it.", "The remaining notes are on the crystal's structure and ground state.", "r²SCAN+U can choose the wrong magnetic order, or give one to a crystal that really has none."], "caution": "Some of these results are doubtful; see the notes after them.", "values": {"sites": {"Zn": {"Vzz_1e21_V_per_m2": -1.88, "asymmetry": 0.2, "Vzz_axis": "at 23° to its shortest bond (to O)", "isotope": "67Zn", "quadrupole_coupling_size_MHz": 5.54, "highest_NQR_line_MHz": 1.65}, "Cr1": {"Vzz_1e21_V_per_m2": -4.83, "asymmetry": 0.29, "isotope": "53Cr", "quadrupole_coupling_size_MHz": 17.5, "highest_NQR_line_MHz": 8.89}, "Cr2": {"Vzz_1e21_V_per_m2": -6.61, "asymmetry": 0.38, "isotope": "53Cr", "quadrupole_coupling_size_MHz": 24.0, "highest_NQR_line_MHz": 12.3}, "O1": {"Vzz_1e21_V_per_m2": 1.88, "asymmetry": 0.8, "isotope": "17O", "quadrupole_coupling_size_MHz": 1.16, "highest_NQR_line_MHz": 0.318}, "O2": {"Vzz_1e21_V_per_m2": -3.15, "asymmetry": 0.45, "isotope": "17O", "quadrupole_coupling_size_MHz": 1.95, "highest_NQR_line_MHz": 0.565}, "O3": {"Vzz_1e21_V_per_m2": 4.44, "asymmetry": 0.93, "isotope": "17O", "quadrupole_coupling_size_MHz": 2.75, "highest_NQR_line_MHz": 0.735}}}, "structure": {"cell": {"a": 9.694, "b": 8.497, "c": 5.152, "beta": 96.73}, "sites": [["Zn", "8f", 0.1969, 0.0963, 0.309], ["Cr", "4e", 0, 0.4031, 0.25], ["Cr", "4e", 0, 0.7696, 0.25], ["O", "8f", 0.1005, 0.415, 0.6093], ["O", "8f", 0.1032, 0.2602, 0.0982], ["O", "8f", 0.1291, 0.1007, 0.6488]], "relaxed_in": "r²SCAN+U (U = 1 eV on Cr)", "starting_structure": "a calculated one from the Alexandria database"}, "ground_state": {"method": "r²SCAN+U", "program": "dft", "energy_above_hull_meV_per_atom": 78, "magnetic_order": "ferromagnetic"}, "notes_on_the_results": {"notes": ["Where the asymmetry is near 1, Vzz's sign and axis say little.", "The remaining notes are on the crystal's structure and ground state.", "The electrons with a U may settle in several states, and this is the lowest that a search found in this cell.", "In our tests on oxides of tetravalent or pentavalent Cr, so narrow a gap in r²SCAN with a U was typically a quarter of HSE06's. So it may be several times too narrow, though the only one that we could set against measurement was too wide."]}, "run_times": {"this_property": ["r²SCAN+U single point with electric field gradients (20 atoms, 256 k-points, spin-polarised): 39 s on 16 vCPUs (AMD EPYC)."]}}